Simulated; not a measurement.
{"formula": "NaPuO2(CO3)", "space_group": "P6_3/mmc", "property": "effective masses", "method": {"name": "r²SCAN without spin–orbit coupling or phonons, as the bare bands' conductivity masses, averaged over each edge's carriers at 300 K", "program": "The DFT code and BoltzTraP2 26.3.1"}, "notes": ["A carrier's mass is the harmonic mean over directions.", "The distance to the next band is the least at one k-point, among the states within 0.1 eV of the edge.", "The masses are averaged over magnetic domains.", "The moments are held in their order, which a real crystal may have lost at 300 K. Another order, even of nearly the same energy, can halve or double a heavy mass.", "Values are capped at 50 mₑ. A heavier mass is only rough, and the interpolation's noise can make it far too light.", "In reality an actinide's 5f bands are much changed by spin–orbit coupling and by correlation, which are left out, so the figures for any edge that is made of them are only a rough guide.", "The remaining notes are on the crystal's structure and ground state.", "A partly filled 5f shell has several states in r²SCAN, and a calculation can end in one that is up to 0.1 eV per atom above the lowest, with another gap and another ranking of the magnetic orders.", "r²SCAN puts the filled 5f levels of plutonium too high and the empty ones too low, so the real gap may be much wider than r²SCAN's, as it was by 1.5 to 2 eV in our tests of three dioxides.", "With spin–orbit coupling a gap in r²SCAN is usually too narrow, so it needn't be nearer the real one than the gap without.", "r²SCAN can choose the wrong magnetic order, or give one to a crystal that really has none."], "caution": "Some of these results are doubtful; see the notes after them.", "structure": {"cell": {"a": 5.048, "c": 9.233}, "sites": [["Na", "2a", 0, 0, 0], ["Pu", "2c", "1/3", "2/3", 0.25], ["C", "2d", "1/3", "2/3", 0.75], ["O", "4f", "1/3", "2/3", 0.0555], ["O", "6h", 0.8135, 0.627, 0.25]], "relaxed_in": "r²SCAN", "starting_structure": "a calculated one, made by putting other elements into a structure from the Materials Project or the Crystallography Open Database and relaxing it with the learned potential PET-OMat"}, "values": {"electron_mass_mₑ": 9.6, "electron_masses_by_direction_mₑ": {"in the ab plane": 6.5, "along c": "over 50"}, "electron_density_of_states_mass_mₑ": 14, "effective_density_of_conduction_states_at_300_K_per_cm3": 1.3e+21, "distance_to_the_next_conduction_band_of_its_spin_eV": 0.0, "hole_mass_mₑ": 39, "hole_masses_by_direction_mₑ": {"in the ab plane": 26, "along c": "over 50"}, "hole_density_of_states_mass_mₑ": 30, "effective_density_of_valence_states_at_300_K_per_cm3": 4.1e+21, "distance_to_the_next_valence_band_of_its_spin_eV": 0.0}, "ground_state": {"method": "r²SCAN", "program": "dft", "energy_above_hull_meV_per_atom": 13, "magnetic_order": "antiferromagnetic"}, "notes_on_the_results": {"notes": ["Electrons: 6.55 mₑ in the ab plane and 140 along c, with a harmonic mean of 9.60. Their density-of-states mass, with all bands and valleys, is 13.9 mₑ. Two bands of one spin meet at the edge, to within 5 meV.", "Holes: 25.8 mₑ in the ab plane and 6000 along c, with a harmonic mean of 38.7. Their density-of-states mass, with all bands and valleys, is 29.8 mₑ. Two bands of one spin meet at the edge, to within 5 meV.", "The gap of these bands, 2.12 eV, is well under HSE06's, 4.53, so their edges may be other states than the real ones, or have other shapes.", "The magnetic cell is twice as large as the crystal's primitive cell. That folds the bands, so the next band can be the same one, brought from another wavevector.", "The remaining notes are on the crystal's structure and ground state.", "The crystal lies 13 meV per atom above another structure of this formula, one built by analogy with a form of NaNpCO₅, in space group Pmn2_1.", "The ground state's moments on plutonium are the spins alone, without the orbital moments that spin–orbit coupling brings. The real moments on plutonium, and their order, may be quite different, or they may vanish."], "on_the_method": {"known_error": "We have no test on magnets or on bands as narrow as its electrons' and holes', whose masses depend strongly on the functional, and whose real carriers often hop as small polarons."}}, "run_times": {"this_property": ["r²SCAN single point with band energies, 4 runs (32 atoms, 128 k-points, spin-polarised): from 62 s (bands at 35 k-points) to 3.1 min (bands at 320 k-points) on 16 vCPUs (Intel Xeon), summing to 8.3 min.", "BoltzTraP2, band interpolation and Boltzmann transport (32 atoms, 24 bands, 137 irreducible k-points): 6 s on 4 vCPUs (AMD EPYC).", "Together these used 2.2 vCPU-hours."]}}